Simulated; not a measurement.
{"formula": "NaTeBr4", "space_group": "Cccm", "property": "electric field gradients and quadrupole couplings", "method": {"name": "r²SCAN+rVV10", "program": "dft", "known_error": "In our tests on 74 crystals, 83 quadrupole couplings of various elements lay typically 10% from the measured ones, and within 25% four times in five, though small ones can be far off."}, "notes": ["The gradients are for atoms at rest. Vzz is the tensor's principal value of largest size. A coupling is the size of eQVzz/h, for the isotope's tabulated quadrupole moment Q (Stone, IAEA, INDC(NDS)-0833, 2021). A site's number counts its element's sites in the structure's order.", "Spin–orbit coupling is left out, which can move the gradients at and beside Te. In our tests it moved some heavy elements' by next to nothing, and Bi's in Bi₂Se₃ by over half."], "caution": "Some of these results are doubtful; see the notes after them.", "structure": {"cell": {"a": 7.995, "b": 11.521, "c": 8.18}, "sites": [["Na", "4a", 0, 0, 0.25], ["Te", "4e", 0.25, 0.25, 0], ["Br", "8h", 0, 0.2528, 0.25], ["Br", "8l", 0.2435, 0.4849, 0]], "relaxed_in": "r²SCAN+rVV10", "starting_structure": "a calculated one from the Alexandria database"}, "values": {"sites": {"Na": {"Vzz_1e21_V_per_m2": 0.14, "asymmetry": 0.38, "isotope": "23Na", "quadrupole_coupling_size_MHz": 0.362, "highest_NQR_line_MHz": 0.185}, "Te": {"Vzz_1e21_V_per_m2": 37.6, "asymmetry": 0.05}, "Br1": {"Vzz_1e21_V_per_m2": 57.9, "asymmetry": 0.08, "Vzz_axis": "towards a neighbouring Te", "isotope": "79Br", "quadrupole_coupling_size_MHz": 432, "highest_NQR_line_MHz": 216}, "Br2": {"Vzz_1e21_V_per_m2": 36.6, "asymmetry": 0.01, "Vzz_axis": "along b (towards a neighbouring Te)", "isotope": "79Br", "quadrupole_coupling_size_MHz": 273, "highest_NQR_line_MHz": 136}}}, "ground_state": {"method": "r²SCAN+rVV10", "program": "dft", "energy_above_hull_meV_per_atom": 47, "magnetic_order": "none"}, "notes_on_the_results": {"notes": ["By Löwdin's projections, Br1's p orbital along the axis of Vzz holds 1.43 electrons, and the two across it 1.95 each on average; Br2's p orbital along the axis of Vzz holds 1.57 electrons, and the two across it 1.93 each on average. These counts move charge from anions to cations, so they compare only between sites with like neighbours, and to about 0.03 electron. In our tests such counts followed large changes of a gradient, but not always those of about 10%.", "At Na and Te, a coarser mesh of k-points may change the gradient by up to a quarter, or by 0.04 × 10²¹ V/m² where it is small.", "The remaining notes are on the crystal's structure and ground state.", "In our runs, under 1% of the halogen-rich crystals that began from a measured structure were metals without moments. So the real crystal may distort, split its valences or take moments, and have a gap, though HSE06 seldom opened one in such a metal's own structure."]}, "run_times": {"this_property": ["r²SCAN+rVV10 single point with electric field gradients, 2 runs (12 atoms): 12 s (288 k-points) and 20 s (480 k-points) on 16 vCPUs (Intel Xeon).", "r²SCAN+rVV10 single point (12 atoms, 216 k-points): 21 s on 16 vCPUs (Intel Xeon).", "Together these used 14 vCPU-minutes."]}}